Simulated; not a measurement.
{"formula": "Ba6AsS2I3", "space_group": "C2/m", "property": "orbital make-up of the electronic states", "method": {"name": "r²SCAN+rVV10, with Löwdin's projections of the states", "program": "our DFT code", "known_error": "In our tests on 61 crystals, our DFT code and VASP agreed within 0.05 eV on a centre and 1 point on a share nine times in ten, but another choice of orbitals often changes a share by 10 to 60% of itself, and typically moves a centre by 0.1 eV, or by 0.3 for an early metal's d and 0.7 for a metal's p."}, "notes": ["Our DFT code projects the states on free atoms' orbitals, made orthogonal by Löwdin's method, and our own script averages over energy, so counts and shares are approximate.", "A shell's centre is the mean energy of the middle 80% of its filled states, over all its element's atoms, and its marks are the means around their 10% and 90% points. Its count includes its share of the bonds, so a formally empty shell has one too.", "Energies are from the Fermi level, and states are counted down to −17 eV. A shell may have gaps between its marks, so its centre is a mean and needn't be a level. Weight in a distant band can pull a mark far out, and the centre too.", "Densities of states are of both spins, and are converged to about 5%, except beside narrow peaks and in dips. Those at the Fermi level are averaged over about 0.1 eV, so beside a steep edge they take in its tail.", "The rest of the states lies in shells that aren't named, such as most elements' outer s, or in no orbital, as between the atoms. Most metals' empty p shells aren't projected on, so their neighbours' counts and shares take in part of that weight.", "The empty d shell of Ba is projected on for the shares, and not for the counts.", "The d shell of Ba is wide enough to take in part of the neighbours' states, so its weight at the Fermi level can be too high.", "These states are calculated without spin–orbit coupling, which would split Ba 5p and I 5p."], "values": {"filled_shells": {"Ba 5p": {"electrons_per_atom": 6.0, "centre_eV": -14.78, "lower_mark_eV": -15.4, "upper_mark_eV": -14.2}, "As 4s": {"electrons_per_atom": 1.8, "centre_eV": -10.16, "lower_mark_eV": -11.7, "upper_mark_eV": -10.1}, "As 4p": {"electrons_per_atom": 5.0, "centre_eV": -2.25, "lower_mark_eV": -3.0, "upper_mark_eV": -2.2}, "S 3p": {"electrons_per_atom": 5.4, "centre_eV": -4.01, "lower_mark_eV": -4.4, "upper_mark_eV": -3.9}, "I 5p": {"electrons_per_atom": 5.7, "centre_eV": -5.48, "lower_mark_eV": -5.9, "upper_mark_eV": -5.0}}, "states_at_the_fermi_level_per_eV_per_atom": 0.41, "mean_states_per_eV_per_atom_in_ranges_from_the_fermi_level": {"−1.5 to 0 eV": 0.11, "−0.3 to 0 eV": 0.32, "0 to 0.3 eV": 0.49, "0 to 1.5 eV": 0.64}, "shares_at_the_fermi_level_percent": {"Ba 5d": 91, "I 5p": 2, "As 4p": 1, "S 3p": 1, "the rest": 5}, "states_at_the_fermi_level_per_eV_per_atom_of_its_element": {"Ba 5d": 0.74, "As 4s": 0.001, "As 4p": 0.048, "S 3p": 0.024, "I 5p": 0.032}}, "structure": {"cell": {"a": 8.058, "b": 13.961, "c": 8.519, "beta": 108.31}, "sites": [["Ba", "4i", 0.2671, 0, 0.7915], ["Ba", "8j", 0.2382, 0.1682, 0.2095], ["As", "2a", 0, 0, 0], ["S", "4g", 0, 0.3329, 0], ["I", "2d", 0, 0.5, 0.5], ["I", "4h", 0, 0.165, 0.5]], "relaxed_in": "r²SCAN+rVV10", "starting_structure": "a calculated one from the Alexandria database"}, "ground_state": {"method": "r²SCAN+rVV10", "program": "our DFT code", "energy_above_hull_meV_per_atom": 0, "magnetic_order": "none"}, "notes_on_the_results": {"notes": ["Within 1.5 eV of the Fermi level the density of states, per eV and atom and averaged over about 0.1 eV, is highest (0.90) at the upper end of that range. Unaveraged, it is under 0.002, as in a gap or a very light band, from about −2.14 to −0.79 eV."]}, "run_times": {"this_property": ["Our DFT code, r²SCAN+rVV10 single point with density of states, 2 runs (12 atoms, 180 k-points, 800-point k-mesh for the density of states): 58 to 92 s each on 16 vCPUs.", "Of these, the runs added for the analysis of the shells (methods run: r²SCAN+rVV10) used 15 vCPU-minutes.", "Of these, the runs added for the analysis of the Fermi level (methods run: r²SCAN+rVV10) used 25 vCPU-minutes.", "A calculation may also rest on runs that weren't added for it."]}}